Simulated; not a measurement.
{"formula": "Sr3Cu2Cd2P4", "space_group": "P-3m1", "property": "band gap", "method": {"name": "HSE06, without phonons or spin–orbit coupling, but for the values that name the coupling", "program": "dft", "known_error": "In our tests on 80 compounds of Cu or Ag, HSE06 missed the measured gap by 0.35 eV on average, and was usually too narrow."}, "values": {"band_gap_eV": 0.96, "gap_type": "indirect", "valence_top_at": "Γ", "conduction_bottom_at": "L", "least_direct_gap_eV": 1.25, "least_direct_gap_at": "Γ", "band_gap_with_spin_orbit_eV": 0.94}, "structure": {"cell": {"a": 4.218, "c": 15.802}, "sites": [["Sr", "1a", 0, 0, 0], ["Sr", "2c", 0, 0, 0.2643], ["Cu", "2d", "1/3", "2/3", 0.1329], ["Cd", "2d", "1/3", "2/3", 0.5621], ["P", "2d", "1/3", "2/3", 0.3838], ["P", "2d", "1/3", "2/3", 0.8678]], "relaxed_in": "r²SCAN", "starting_structure": "a calculated one, made by putting other elements into a structure from the Materials Project or the Crystallography Open Database and relaxing it with the learned potential PET-OMat"}, "ground_state": {"method": "r²SCAN", "program": "dft", "energy_above_hull_meV_per_atom": 17, "band_gap_eV": 0.51, "magnetic_order": "none"}, "notes_on_the_results": {"notes": ["The gap with spin–orbit coupling is HSE06's, less the 0.02 eV that the coupling takes from the gap in r²SCAN on this structure."]}, "run_times": {"this_property": ["HSE06 single point with band energies (11 atoms, 98 k-points, bands at 2 k-points): 72 s on 16 vCPUs (Intel Xeon).", "r²SCAN+SOC single point with band energies (11 atoms, 98 k-points, with a search for the band edges over many further k-points): 13 s on 16 vCPUs (Intel Xeon).", "Together these used 23 vCPU-minutes.", "Of these, the runs added for a study of the band edges with spin–orbit coupling (methods run: r²SCAN+SOC) used 3.5 vCPU-minutes.", "A calculation may also rest on runs that weren't added for it."]}}